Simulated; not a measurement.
{"formula": "AgMg2AlSe4", "space_group": "I-42m", "property": "band gap", "method": {"name": "HSE06, without phonons or spin–orbit coupling, but for the values that name the coupling", "program": "dft", "known_error": "In our tests on 80 compounds of Cu or Ag, HSE06 missed the measured gap by 0.35 eV on average, and was usually too narrow."}, "notes": ["HSE06's band edges were sought on its k-mesh, at points where the ground state's bands lie at or near their edges, and where its own levels pointed to a narrower gap. So a place that symmetry doesn't fix is usually taken from those bands, and is only rough.", "Coordinates of k are in the reciprocal axes of the conventional cell."], "values": {"band_gap_eV": 2.91, "gap_type": "indirect", "valence_top_at": "near k = (0.57, 0, 0)", "conduction_bottom_at": "Γ", "least_direct_gap_eV": 2.95, "least_direct_gap_at": "Γ", "band_gap_with_spin_orbit_eV": 2.89}, "structure": {"cell": {"a": 5.971, "c": 11.289}, "sites": [["Ag", "2a", 0, 0, 0], ["Mg", "4d", 0, 0.5, 0.25], ["Al", "2b", 0, 0, 0.5], ["Se", "8i", 0.2305, 0.2305, 0.3775]], "relaxed_in": "r²SCAN+rVV10", "starting_structure": "a calculated one from the Alexandria database"}, "ground_state": {"method": "r²SCAN+rVV10", "program": "dft", "energy_above_hull_meV_per_atom": 10, "band_gap_eV": 2.38, "magnetic_order": "none"}, "notes_on_the_results": {"notes": ["The gap with spin–orbit coupling is HSE06's, less the 0.02 eV that the coupling takes from the gap in r²SCAN on this structure."]}, "run_times": {"this_property": ["HSE06 single point with band energies (8 atoms, 75 k-points, bands at 1 k-point): 39 s on 16 vCPUs (Intel Xeon).", "r²SCAN single point, 2 runs (8 atoms): 4 s (75 k-points) and 11 s (200 k-points) on 4 vCPUs (AMD EPYC).", "r²SCAN single point with band energies, 2 runs (8 atoms, 75 k-points): 6 s (bands at 10 k-points) and 14 s (bands at 50 k-points) on 4 vCPUs (AMD EPYC).", "r²SCAN+SOC single point with band energies (8 atoms, 75 k-points, with a search for the band edges): 2.3 min on 16 vCPUs (Intel Xeon).", "Together these used 50 vCPU-minutes.", "Of these, the runs added for a study of the band edges with spin–orbit coupling used 40 vCPU-minutes."]}}